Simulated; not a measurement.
{"formula": "Mg3Cu8Sn", "space_group": "R3m", "property": "relaxed structure and formation energy", "method": {"name": "r²SCAN", "program": "dft", "known_error": "On alloys and other crystals with few anions or none in our tests, it missed measured formation enthalpies by 0.05 eV per atom and volumes by 1.5% on average. Its competing phases and elements may have used any of our builds. Put on one zero, their energies agreed within 0.13 meV per atom in nine of ten, but about one magnetic run in fifty ended in another state."}, "notes": ["A learned potential took the relaxation's first steps, and DFT finished it. No distortion of lower symmetry was looked for, except any that an order of spins or orbitals brings, so the crystal may be unstable against one.", "The values with spin–orbit coupling rest on a further run, with no atom moved. All the others leave it out.", "The hull is built from a list of measured and predicted phases of these elements, in the same method. Most of those were relaxed by a learned potential and then loosely by DFT, which in a few left the potential's cell as it was.", "In our tests the cohesive energies of 22 transition metals missed by 0.4 eV per atom on average, and a compound carries its elements' errors in proportion.", "The states at the Fermi level are averaged over about 0.1 eV.", "A label such as Mg1 counts that element's sites, in the structure's order.", "The formation energy is relative to hcp Mg, fcc Cu and grey Sn.", "Our list of phases has no other structure of this formula, so none was compared.", "r²SCAN puts grey tin, the reference for Sn, about 0.1 eV per atom too far below white tin, the metal (against the real difference in Mehl et al., arXiv:2010.07168). So a metal's formation energy can be about 0.1 eV too high for each Sn atom, as our fit to measured intermetallics also finds, with a wide scatter. That changes its energy above the hull only where elemental Sn is a competing phase."], "structure": {"cell": {"a": 4.922, "c": 24.273}, "sites": [["Mg", "3a", 0, 0, 0], ["Mg", "3a", 0, 0, 0.1239], ["Mg", "3a", 0, 0, 0.4978], ["Cu", "3a", 0, 0, 0.3114], ["Cu", "3a", 0, 0, 0.8111], ["Cu", "9b", 0.1662, 0.8338, 0.3954], ["Cu", "9b", 0.1668, 0.8332, 0.8934], ["Sn", "3a", 0, 0, 0.6235]], "relaxed_in": "r²SCAN", "before_relaxation": {"source": "a calculated one from the Alexandria database", "space_group": "R3m", "cell": {"a": 4.993, "c": 24.479}, "sites": [["Mg", "3a", 0, 0, 0], ["Mg", "3a", 0, 0, 0.124], ["Mg", "3a", 0, 0, 0.4973], ["Cu", "3a", 0, 0, 0.3112], ["Cu", "3a", 0, 0, 0.8107], ["Cu", "9b", 0.166, 0.834, 0.3952], ["Cu", "9b", 0.1668, 0.8332, 0.893], ["Sn", "3a", 0, 0, 0.6234]]}}, "values": {"formation_energy_eV_per_atom": -0.112, "energy_above_hull_meV_per_atom": 10, "cohesive_energy_eV_per_atom": 3.41, "band_gap_eV": 0.0, "states_at_fermi_level_per_eV_per_atom": 0.38, "unenhanced_sommerfeld_coefficient_mJ_per_K2_per_mol_of_atoms": 0.89, "density_g_per_cm3": 6.85, "volume_Å3_per_atom": 14.15, "magnetic_order": "none", "formation_energy_with_spin_orbit_eV_per_atom": -0.111, "band_gap_with_spin_orbit_eV": 0.0, "states_at_fermi_level_with_spin_orbit_per_eV_per_atom": 0.38, "dimensions_of_bonding": 3, "is_polar": true, "nearest_neighbours_Å": {"Cu–Cu": 2.45, "Mg–Cu": 2.86, "Cu–Sn": 2.89}, "neighbours": {"Mg1": "12 Cu (9 at 2.89 and 3 at 2.95 Å), 1 Mg at 3.01 Å and 3 Sn at 3.03 Å", "Mg2": "12 Cu (3 at 2.87, 6 at 2.88 and 3 at 2.89 Å) and 4 Mg at 3.01 Å", "Mg3": "12 Cu (3 at 2.86, 3 at 2.88 and 6 at 2.89 Å), 3 Mg at 3.01 Å and 1 Sn at 3.05 Å", "Cu1": "6 Cu (3 at 2.48 and 3 at 2.50 Å), 3 Sn at 2.89 Å and 3 Mg at 2.89 Å [icosahedron]", "Cu2": "6 Cu (3 at 2.45 and 3 at 2.46 Å) and 6 Mg (3 at 2.88 and 3 at 2.89 Å) [icosahedron]", "Cu3": "6 Cu at 2.45 to 2.48 Å, 5 Mg (1 at 2.86, 2 at 2.88 and 2 at 2.89 Å) and 1 Sn at 2.92 Å [icosahedron]", "Cu4": "6 Cu (1 at 2.45, 4 at 2.46 and 1 at 2.50 Å), 4 Mg (1 at 2.87, 2 at 2.89 and 1 at 2.95 Å) and 2 Sn at 2.90 Å [icosahedron]", "Sn": "12 Cu (3 at 2.89, 6 at 2.90 and 3 at 2.92 Å) and 4 Mg (3 at 3.03 and 1 at 3.05 Å)"}, "lowest_mixture_of_other_formulas": [{"formula": "MgCu2", "space_group": "Fd-3m", "share_of_atoms": 0.5, "formation_energy_eV_per_atom": -0.126, "structure_is_from": "the Materials Project"}, {"formula": "MgCu4Sn", "space_group": "F-43m", "share_of_atoms": 0.5, "formation_energy_eV_per_atom": -0.118, "structure_is_from": "the Materials Project"}], "energy_above_that_mixture_meV_per_atom": 10}, "notes_on_the_results": {"notes": ["The relaxed crystal is itself among the listed phases, one from Alexandria.", "No lower state came from starting with parallel spins."]}, "run_times": {"relaxation_and_ground_state": ["The learned potential PET-MAD, first guess at the structure, which DFT may not use (12 atoms): 10 s on 4 vCPUs (AMD EPYC).", "r²SCAN single point, 5 runs (12 atoms): from 16 s (64 k-points, spin-polarised) to 36 s (500 k-points) on 4 vCPUs (AMD EPYC), summing to 2.0 min.", "r²SCAN relaxation (12 atoms, 256 k-points, 5 steps): 15 s on 16 vCPUs (AMD EPYC).", "r²SCAN single point with band energies (12 atoms, 256 k-points, bands at 150 k-points): 15 s on 16 vCPUs (AMD EPYC).", "r²SCAN single point with density of states (12 atoms, 108 k-points, 864-point k-mesh for the density of states): 33 s on 4 vCPUs (AMD EPYC).", "r²SCAN+SOC single point with density of states (12 atoms, 108 k-points, 864-point k-mesh for the density of states): 33 s on 16 vCPUs (AMD EPYC).", "Together these used 28 vCPU-minutes."]}}